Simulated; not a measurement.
{"formula": "TiPd8Sb2", "space_group": "Immm", "property": "optical response and colour of a metal", "method": {"name": "r²SCAN", "program": "dft", "known_error": "In our tests on 21 metals, its reflectance near 633 nm missed the measured one by 4 percentage points in the median, but by 19 to 28 in copper, TiN and AuAl₂, and in an earlier test by 38 in VN."}, "notes": ["The spectrum is that of independent particles, without local fields or spin–orbit coupling. The free electrons' damping isn't calculated, but taken as 0.1 eV. The transitions between bands are smeared by 0.1 eV, and their lifetimes, which would smooth peaks and dips, are left out.", "A reflectance is a flat surface's at normal incidence, and the colour is that of its mirror reflection in daylight. They and ε are means over polarisations. The film is free-standing and has that mean ε, and the sunlight is AM1.5G. The sphere is far smaller than the wavelength, and a value for a range is a mean over photon energy.", "The lowest plasmon is taken as the first energy at which ε₁ rises through zero with an ε₂ under 2, or under 5 if that zero is sharp."], "structure": {"cell": {"a": 3.989, "b": 7.489, "c": 12.148}, "sites": [["Ti", "2a", 0, 0, 0], ["Pd", "4h", 0, 0.222, 0.5], ["Pd", "4j", 0.5, 0, 0.1451], ["Pd", "8l", 0, 0.2594, 0.1633], ["Sb", "4i", 0, 0, 0.3268]], "relaxed_in": "r²SCAN", "starting_structure": "a calculated one from the Alexandria database"}, "values": {"unscreened_plasma_energy_of_free_electrons_eV": 2.69, "least_unscreened_plasma_energy_over_polarisations_eV": 2.13, "polarisation_of_plasmon_and_onset": "along b", "lowest_plasmon_eV": null, "interband_onset_eV": null, "reflectance_percent": {"450 nm": 58, "550 nm": 61, "633 nm": 62, "650 nm": 63}, "permittivity_at_633_nm": {"ε1": -5.2, "ε2": 27}, "interband_ε2": {"0.5 eV": 62, "0.75 eV": 47, "1 eV": 47, "1.25 eV": 37, "1.5 eV": 37, "2 eV": 26, "3 eV": 15, "5 eV": 6.5}, "plasmonic_quality_−ε1/ε2_at_633_nm": 0.19, "colour_CIELAB": {"L*": 82, "a*": 0, "b*": 2, "C*": 2}, "sunlight_absorbed_by_an_opaque_piece_percent": 38, "daylight_through_a_10_nm_film_percent": 17, "width_of_hyperbolic_range_eV": 0.0, "absorption_of_a_small_sphere_in_water_um2_per_um3": {"400 to 700 nm": 13, "700 to 1350 nm": 3.6}, "mean_interband_ε2_from_800_to_2500_nm": 44}, "ground_state": {"method": "r²SCAN", "program": "dft", "energy_above_hull_meV_per_atom": 30, "magnetic_order": "none"}, "notes_on_the_results": {"notes": ["The free electrons' plasma energy is 2.69 eV (2.1 along a, 3.3 along b and 2.5 along c). The plasmon is given for light polarised along b, where the crystal conducts best. That polarisation's ε₁ first rises through zero at 1.23 eV, but with an ε₂ of 32 that is too damped to count as a plasmon. That polarisation has no plasmon up to 24 eV.", "For light polarised along b, the ε₂ of the transitions between bands is already over 1 at 0.3 eV, the lowest energy that is looked at, so no onset is given.", "At 633 nm, depending on the polarisation, it reflects 59% along a, 63% along b and 64% along c, a contrast of 4 points by the unrounded values.", "The absorption of a small sphere of it in water has no strong, clear peak between 0.5 and 5 eV, but rises to 73 μm² per μm³ by 5 eV. The sphere's plasmon needs ε₁ near −3.5 and a small ε₂.", "From 0.3 eV, the lowest energy that is looked at, to 1.23 eV, ε₁ is negative for one polarisation and positive for another, and that is the widest of several such stretches. But to count as hyperbolic it has to be larger in size than ε₂ in both, and no such range is 0.05 eV wide. Within that stretch it comes nearest at 0.44 eV, where ε is 37 + 70i along a, −42 + 114i along b and 14 + 41i along c."]}, "run_times": {"this_property": ["r²SCAN single point with independent-particle optics (11 atoms, 324 k-points, 162-point k-mesh for the optics, 194 bands, k·p interpolation between the k-points): 3.3 min on 4 vCPUs (AMD EPYC)."]}}